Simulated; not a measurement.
{"formula": "Ba8PdIn2", "space_group": "C2/m", "property": "relaxed structure and formation energy", "method": {"name": "r²SCAN", "program": "dft", "known_error": "On alloys and other crystals with few anions or none in our tests, it missed measured formation enthalpies by 0.05 eV per atom and volumes by 1.5% on average. Its competing phases and elements may have used any of our builds. Put on one zero, their energies agreed within 0.13 meV per atom in nine of ten, but about one magnetic run in fifty ended in another state."}, "notes": ["The hull is built from a list of measured and predicted phases of these elements, in the same method. Most of those were relaxed by a learned potential and then loosely by DFT, which in a few left the potential's cell as it was.", "In our tests the cohesive energies of 22 transition metals missed by 0.4 eV per atom on average, and a compound carries its elements' errors in proportion.", "A label such as Ba1 counts that element's sites, in the structure's order.", "The formation energy is relative to bcc Ba, fcc Pd (ferromagnetic in r²SCAN, unlike the real metal; the moments lower that metal by about 10 meV per Pd atom) and tetragonal In.", "Our list of phases has no other structure of this formula, so none was compared."], "caution": "Some of these results are doubtful; see the notes after them.", "values": {"formation_energy_eV_per_atom": -0.34, "energy_above_hull_meV_per_atom": 42, "cohesive_energy_eV_per_atom": 2.63, "band_gap_eV": 0.0, "states_at_fermi_level_per_eV_per_atom": 0.42, "unenhanced_sommerfeld_coefficient_mJ_per_K2_per_mol_of_atoms": 0.98, "density_g_per_cm3": 4.87, "volume_Å3_per_atom": 44.44, "magnetic_order": "antiferromagnetic", "kind_of_order_is_decided_in_this_method": true, "net_moment_μB_per_formula_unit": 0.0, "dimensions_of_bonding": 3, "is_polar": false, "nearest_neighbours_Å": {"Ba–Pd": 3.36, "Ba–In": 3.58}, "neighbours": {"Ba1": "1 Pd at 3.36 Å, 2 In at 3.91 Å and 7 Ba at 4.00 to 4.29 Å", "Ba2": "1 Pd at 3.39 Å, 3 In at 3.74 Å and 7 Ba at 3.94 to 4.29 Å", "Ba3": "3 In (1 at 3.59 and 2 at 3.73 Å) and 8 Ba at 3.94 to 4.42 Å", "Ba4": "2 Pd at 3.54 Å, 1 In at 3.58 Å and 5 Ba (1 at 3.80, 2 at 3.94 and 2 at 4.00 Å)", "Pd": "8 Ba (2 at 3.36, 2 at 3.39 and 4 at 3.54 Å) [cube]", "In": "9 Ba at 3.58 to 3.91 Å"}, "lowest_mixture_of_other_formulas": [{"formula": "Ba28In11", "space_group": "Imm2", "share_of_atoms": 0.645, "formation_energy_eV_per_atom": -0.395, "structure_is_by_analogy": true}, {"formula": "Ba10Pd3", "space_group": "C2", "share_of_atoms": 0.269, "formation_energy_eV_per_atom": -0.328, "structure_is_from": "our own calculations"}, {"formula": "Ba2Pd", "space_group": "R3m", "share_of_atoms": 0.087, "formation_energy_eV_per_atom": -0.452, "structure_is_from": "OQMD"}], "energy_above_that_mixture_meV_per_atom": 42}, "structure": {"cell": {"a": 21.184, "b": 5.966, "c": 8.112, "beta": 107.53}, "sites": [["Ba", "4i", 0.0956, 0, 0.4148], ["Ba", "4i", 0.1531, 0, 0.9507], ["Ba", "4i", 0.2883, 0, 0.7072], ["Ba", "4i", 0.4723, 0, 0.2022], ["Pd", "2a", 0, 0, 0], ["In", "4i", 0.3172, 0, 0.2935]], "relaxed_in": "r²SCAN", "before_relaxation": {"source": "a calculated one from the Alexandria database", "space_group": "C2/m", "cell": {"a": 21.185, "b": 6.013, "c": 8.147, "beta": 107.25}, "sites": [["Ba", "4i", 0.0947, 0, 0.4183], ["Ba", "4i", 0.1547, 0, 0.9549], ["Ba", "4i", 0.2898, 0, 0.7041], ["Ba", "4i", 0.4723, 0, 0.202], ["Pd", "2a", 0, 0, 0], ["In", "4i", 0.3172, 0, 0.2911]]}}, "notes_on_the_results": {"notes": ["DFT reaches this structure both by itself and after a learned potential has taken the relaxation's first steps. No distortion of lower symmetry was looked for, except any that an order of spins or orbitals brings, so the crystal may be unstable against one.", "The states at the Fermi level are averaged over about 0.1 eV. Its bands overlap so little that this average may be what gives it most of them, so they and the Sommerfeld coefficient are only rough.", "DFT often gives a metal weak moments that the real one lacks, so this one's may not be real.", "Any gap is under 0.05 eV, as the valence and conduction bands touch or nearly do."]}, "run_times": {"relaxation_and_ground_state": ["The learned potential PET-MAD, first guess at the structure, which DFT may not use (11 atoms): 11 s on 4 vCPUs (AMD EPYC).", "r²SCAN single point, 3 runs (11 atoms): from 18 s (72 k-points, light settings) to 38 s (24 k-points, spin-polarised) on 4 vCPUs (AMD EPYC), summing to 84 s.", "r²SCAN single point, 7 runs (spin-polarised, light settings): from 15 s (11 atoms, 72 k-points) to 82 s (22 atoms, 36 k-points) on 16 vCPUs (AMD EPYC), summing to 4.2 min.", "r²SCAN relaxation, 7 runs (11 atoms): from 18 s (200 k-points, 2 steps) to 90 s (80 k-points, spin-polarised, 6 steps) on 16 vCPUs (AMD EPYC), summing to 5.7 min.", "r²SCAN single point with band energies (11 atoms, 200 k-points, bands at 156 k-points, spin-polarised): 1.9 min on 16 vCPUs (AMD EPYC).", "Together these used 3.3 vCPU-hours."]}}